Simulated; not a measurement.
{"formula": "Cs2BaTa6O3Br15", "space_group": "P-31c", "property": "Bader charges", "method": {"name": "r²SCAN+rVV10, with Bader's analysis of the density", "program": "our DFT code", "known_error": "In our tests on over 100 crystals, our DFT code's and VASP's mean charges of an element differed by 0.01 e in the median, and by about 0.3 e at most, in perchlorates, where our DFT code's match a calculation with all the electrons."}, "notes": ["Sites are numbered by element in the order of the structure's list, and are given only where an element's atoms differ by 0.05 e or more.", "A Bader charge is not an oxidation state: in a salt it's usually smaller, and in an alloy it also counts how the atoms share the space.", "Our own script averages the atoms' charges, and gives any maximum of the density on a bond between two like atoms of a non-metal or metalloid to those atoms.", "Electrons between the atoms, as in an electride, count as an atom's unless the density has a maximum there.", "The values leave out spin–orbit coupling.", "The remaining notes are on the crystal's structure and ground state.", "The ground state's band edges weren't searched for again with spin–orbit coupling, so its gap with that may be too wide. The ground state's two gaps alone don't show whether spin–orbit coupling has inverted the bands.", "Without a U, r²SCAN+rVV10 can turn an insulating oxide or halide with moments into a metal.", "r²SCAN+rVV10 can give a metal moments that are too large, or that the real one lacks, and can choose the wrong order."], "caution": "The crystal's structure or ground state is in some doubt; see the notes after the results.", "values": {"mean_charges_e": {"Cs": 0.86, "Ba": 1.65, "Ta": 1.57, "O": -1.19, "Br": -0.61}, "charges_of_unlike_sites_e": {"Br1": -0.56, "Br2": -0.57, "Br3": -0.69}, "mean_basin_volumes_Å3": {"Cs": 38.1, "Ba": 27.1, "Ta": 13.9, "O": 14.0, "Br": 33.6}}, "structure": {"cell": {"a": 9.727, "c": 17.886}, "sites": [["Cs", "4f", "1/3", "2/3", 0.5454], ["Ba", "2c", "1/3", "2/3", 0.25], ["Ta", "12i", 0.0147, 0.1846, 0.1838], ["O", "6h", 0.1713, 0.8287, 0.25], ["Br", "6h", 0.7893, 0.2107, 0.25], ["Br", "12i", 0.0159, 0.2217, 0.9155], ["Br", "12i", 0.061, 0.4511, 0.111]], "relaxed_in": "r²SCAN+rVV10", "starting_structure": "a calculated one from the Materials Cloud three-dimensional crystals database, as copied in the data set Massive Atomic Diversity"}, "ground_state": {"method": "r²SCAN+rVV10", "program": "our DFT code", "energy_above_hull_meV_per_atom": 2, "magnetic_order": "ferromagnetic", "kind_of_order_is_decided_in_this_method": false}, "notes_on_the_results": {"notes": ["The remaining notes are on the crystal's structure and ground state.", "The magnetic order is undecided, since a rougher run with opposed spins, which are slight within the atomic spheres, ended near or below parallel spins and wasn't followed up.", "The ground state's Fermi level lies less than 0.1 eV above a gap of about 0.4 eV, with 2 electrons between them for every 54 atoms, and less than 0.1 eV below a gap of about 1.4 eV, with 2 holes between them for every 54 atoms."]}, "run_times": {"this_property": ["Our DFT code, r²SCAN+rVV10 single point with Bader charges (54 atoms, 75 k-points, spin-polarised): 4.0 min on 16 vCPUs (AMD EPYC)."]}}